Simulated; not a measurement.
{"what": "the W 4f and O 1s XPS lines at a defect", "defect": "W in place of Al", "place": "2.4 Å from the electrode's outer plane at interface 1", "stack": "amorphous Al₂O₃ between W(110) electrodes with 6.2 more O per nm²", "series": ["XPS lines: Impurities in place of the oxide's cation at interface 1, in a stack of amorphous Al₂O₃ between W(110) electrodes with 6.2 more O per nm², by the element"], "model": "The clean cell has 259 atoms and an area of 114 Å², with sides of 10.4 and 11.0 Å. It repeats the electrode and the oxide with no vacuum, so it's a shorted capacitor with two interfaces, whose outer planes of metal are 19.1 Å apart. The electrode is 5 atomic planes of bcc W(110). It has r²SCAN's lattice. The oxide has 7 O atoms beyond its formula for each interface. So thin a glass lies partly in layers along the electrodes. The learned potential PET-MAD melted the oxide and cooled it over 19 ps to its bulk's density, with springs that kept the electrode whole and the layers from mixing. r²SCAN took the lowest of 3 such stacks, tried 14 local disturbances on it (none of the last round lowered it by over 0.06 eV), and relaxed its atoms and period. It is one model, and a real interface has many structures. A barrier comes from a straight line through the oxide's inner potentials, extended towards the metal, though in a glass they can bend. ", "method": "XPS binding energies by ΔSCF in VASP 6.6.1, with plane waves to 420 eV and PAW potentials, in the meta-GGA r²SCAN, the meta-GGA LAK and the GGA PBEsol, each self-consistent. A binding energy is the total energy with one core electron taken from one atom, less the ground state's, with the atoms held. The valence electrons relax about the hole. The hole is spherical and has no spin, and the other core electrons are frozen, so there are no multiplets, spin–orbit splittings, satellites or widths. The structures were relaxed beforehand in our DFT code's r²SCAN. The runs have the one k-point (¼, ¼, 0), 0.2 eV of Gaussian smearing and no spin. The electron goes to the Fermi level, so the cell stays neutral. The hole's periodic images are removed by this study's own model of a Gaussian charge between grounded plates, with the oxide's calculated optical permittivity. The metal's electrons screen the hole, partly on its own atom, whose gain is counted in the bands within about 1 eV of the Fermi level. Holes are made only in the metal and within about 5.5 Å of it, since in so small a cell a further one and its images can pull the oxide's conduction band down to the Fermi level. The defect has the lowest form that a search found near its site, from starts that were built by rule or proposed by learned potentials. It's named as it was built, and its bonds show what it became. Only a few of the added and near atoms have a hole. Most near ones were picked for a bond to an added atom or for the largest change of their potential in our DFT code, so they aren't typical. The Fermi level sets its charge. Its own images are removed by that model too, with the static permittivity and a charge that is fitted to the far atoms' levels. The PAW files are Al_GW, O and W_sv_GW. Where mixing didn't settle, a run went on by direct minimisation, and any error from FEXCP is that first try's.", "known_errors": "Against measurements, this study's HSE06 values (r²SCAN's at metals) were off on average by 0.32 eV (28.4%) in 55 shifts of atoms at interfaces or defects (with the right sign in 50 of the 51 of 0.3 eV or more), 0.33 eV (12.1%) in 16 shifts between layers (with the right sign in 16 of the 16 of 0.3 eV or more) and 0.42 eV (42% of a typical shift of 1 eV) in 38 lines counted from another element's or from a metal's Fermi level. Our marks are 25% with nine right signs in ten for each of the first two groups, and 0.5 eV for the third. By those, the first misses. Without GeO₂'s values, whose miss led us to change Ge's PAW file, the first group was 0.29 eV (26.6%) off, and the first misses. 49 more measured values have no calculated one. A measured peak's assignment to a bonding is itself often inferred, and some were measured on another shell, as Ga's and Ge's 3d. Of the shifts in the first two groups, W's 3 were 0.08 eV (22%) off, too small; O's 12 were 0.50 eV (32.1%) off. As a test of the frozen core, HSE06's shifts between gas molecules were set against all-electron ΔSCF in PySCF: W 4f was, in one shift, 0.20 eV (5%) too large; O 1s was, on average over 15 shifts, 0.02 eV (1%) off. The oxide's binding energies include this model's interface dipole, and are probably too high: against 18 measurements, such stacks' barriers for electrons in our DFT code's HSE06 were 0.8 eV off on average (25%) with oxidised interfaces and 1.3 eV (42%) with stoichiometric ones, mostly too low. In r²SCAN, in two stacks on Ru, a 4 × 4 mesh of k-points lowered the metal's line by 0.12 to 0.13 eV, which can be most of a metal atom's shift, and six of the oxide's by up to 0.06 eV (6% of a shift of 1 eV). In four stacks, twice the area moved eight of the oxide's lines by −0.07 to +0.12 eV. It raised most those whose hole draws part of an electron into the oxide, as happens where the barrier is low. ", "notes": ["With the defect, 12 bonds beyond the defect's own atoms have formed or broken, so the changes include a rearrangement of the stack.", "A hole within 3.5 Å of the metal can take much of an electron from it. Its value is then that of this well-screened state, which lies up to about 1 eV under the poorly screened one, may hold only part of the line's intensity, and doesn't count in a mean line. That is so in r²SCAN, LAK and PBEsol for W260 with the defect."], "conventions": "A shift is positive where the binding energy is higher, and counts from a layer's mean line in the clean stack: W 4f from that of the electrode and O 1s from that of the amorphous Al₂O₃. A mean line is that of the layer's regular inner atoms, with their mean initial state and the mean screening of up to three of them. In the oxide they are those 3 to 5.5 Å from the metal, which screens them more than it would a thick film, and so unevenly that this zero is uncertain by a few tenths of an eV. A shift's initial-state part is that of the core's Kohn–Sham level in the ground state, and its final-state part is the rest, which comes from how the hole is screened. Each binding energy is calculated as a difference from the same line in a gas, and put on an absolute scale by the measured W 4f₇/₂ at 37.92 eV in W(CO)₆ (as given in Chen, Lawrence Berkeley Laboratory preprint LBL-11443, 1980) and O 1s at 539.9 eV in H₂O (as given in Huang, J. Chem. Theory Comput., 20, 7990, 2024). A shift uses no measured value. Bader charges are our DFT code's, in r²SCAN, without the hole. Atoms keep their numbers in the clean stack. A depth counts from the plane that divides two layers, which an interface's own atoms can lie on either side of. Added atoms follow the last. A change is an atom's binding energy with the defect, less its own in the clean stack. Places in Å count from the defect's centre, with z across the layers.", "mean_lines_of_the_clean_stack": [{"line": "W 4f", "layer": "electrode", "inner_atoms": 16, "of_which_a_hole_counts_in_the_mean": 1, "shift_eV": "the zero", "W 4f₇/₂ binding energy from the Fermi level, eV": {"r²SCAN": 31.12, "LAK": 31.19, "PBEsol": 31.16}, "standard_deviation_of_their_initial_state_shifts_in_PBEsol_eV": 0.02}, {"line": "O 1s", "layer": "amorphous Al₂O₃", "inner_atoms": 35, "of_which_a_hole_counts_in_the_mean": 3, "shift_eV": "the zero", "O 1s binding energy from the Fermi level, eV": {"r²SCAN": 532.08, "LAK": 532.12, "PBEsol": 532.11}, "standard_deviation_of_their_initial_state_shifts_in_PBEsol_eV": 0.33, "part of the line that is screening by the other layers, in the continuum model, eV": -0.52}], "the_same_atoms_in_the_clean_stack": [{"atom": "O228", "place": "3.7 Å into the amorphous Al₂O₃ from the electrode's outer plane at interface 1", "bonds_angstrom": {"Al201": 1.735, "Al93": 1.805, "Al165": 2.099}, "bond_angles_degrees": [95, 121, 125], "bader_charge": -1.71, "O 1s shift, eV": {"r²SCAN": 0.02, "LAK": 0.04, "PBEsol": 0.01}, "parts_of_PBEsol's_shift_eV": {"initial_state": 0.24, "final_state": -0.23}, "O 1s binding energy from the Fermi level, eV": {"r²SCAN": 532.1, "LAK": 532.15, "PBEsol": 532.12}, "its_gain_of_electrons_with_the_hole_in_r²SCAN": 0.0}, {"atom": "W66", "place": "in the electrode's outer plane at interface 1", "bonds_angstrom": {"O86": 2.03, "O181": 2.233, "W69": 2.613, "W53": 2.684, "W50": 2.689, "W52": 3.082, "W70": 3.133, "W63": 3.201, "W76": 3.298}, "bader_charge": 0.56, "W 4f shift, eV": {"r²SCAN": 0.19, "LAK": 0.18, "PBEsol": 0.18}, "parts_of_PBEsol's_shift_eV": {"initial_state": 0.29, "final_state": -0.11}, "W 4f₇/₂ binding energy from the Fermi level, eV": {"r²SCAN": 31.31, "LAK": 31.37, "PBEsol": 31.34}}], "with_the_defect": [{"place": "2.4 Å into the amorphous Al₂O₃ from the electrode's outer plane at interface 1", "new_bonds_angstrom": {"W66–W260": 2.7, "W72–O248": 2.21, "W78–O86": 2.14, "O86–Al219": 1.76, "O86–W260": 2.05, "O101–Al165": 1.86, "O101–W260": 1.88, "Al126–O228": 1.87, "O149–W260": 1.93, "O184–W260": 1.93, "O228–W260": 2.53}, "broken_bonds_angstrom": {"W66–O86": 3.6, "W67–O86": 2.96, "W78–O101": 3.32, "W80–O101": 3.36, "Al163–O195": 2.67, "Al165–O228": 3.1, "O184–Al219": 2.82}, "atoms_with_a_hole": [{"atom": "W260", "which": "added", "place": "2.4 Å into the amorphous Al₂O₃ from the electrode's outer plane at interface 1", "bonds_angstrom": {"O101": 1.884, "O149": 1.927, "O184": 1.933, "O86": 2.052, "O228": 2.533, "W66": 2.695}, "bader_charge": 1.95, "W 4f shift, eV": {"r²SCAN": 1.43, "LAK": 1.43, "PBEsol": 1.34}, "parts_of_PBEsol's_shift_eV": {"initial_state": 1.55, "final_state": -0.21}, "W 4f₇/₂ binding energy from the Fermi level, eV": {"r²SCAN": 32.54, "LAK": 32.63, "PBEsol": 32.49}, "its_gain_of_electrons_with_the_hole_in_r²SCAN": 0.54}, {"atom": "O228", "which": "bonded to the added W", "place": "4.6 Å into the amorphous Al₂O₃ from the electrode's outer plane at interface 1", "bonds_angstrom": {"Al93": 1.77, "Al126": 1.871, "W260": 2.533}, "bond_angles_degrees": [92, 103, 164], "bader_charge": -1.63, "O 1s shift, eV": {"r²SCAN": -2.14, "LAK": -2.17, "PBEsol": -1.99}, "parts_of_PBEsol's_shift_eV": {"initial_state": -1.35, "final_state": -0.64}, "O 1s binding energy from the Fermi level, eV": {"r²SCAN": 529.93, "LAK": 529.95, "PBEsol": 530.12}, "its_gain_of_electrons_with_the_hole_in_r²SCAN": 0.0, "change_eV": {"r²SCAN": -2.17, "LAK": -2.21, "PBEsol": -2.0}, "parts_of_PBEsol's_change_eV": {"initial_state": -1.59, "final_state": -0.41}}, {"atom": "W66", "which": "bonded to the added W", "place": "in the electrode's outer plane at interface 1", "bonds_angstrom": {"O181": 2.243, "W77": 2.651, "W260": 2.695, "W69": 2.751, "W67": 2.782, "W50": 2.847, "W53": 2.858, "W76": 3.168, "W70": 3.203, "W63": 3.211, "W52": 3.278}, "bader_charge": 0.39, "W 4f shift, eV": {"r²SCAN": 0.05, "LAK": 0.03, "PBEsol": 0.05}, "parts_of_PBEsol's_shift_eV": {"initial_state": 0.16, "final_state": -0.11}, "W 4f₇/₂ binding energy from the Fermi level, eV": {"r²SCAN": 31.17, "LAK": 31.23, "PBEsol": 31.21}, "change_eV": {"r²SCAN": -0.14, "LAK": -0.15, "PBEsol": -0.12}, "parts_of_PBEsol's_change_eV": {"initial_state": -0.12, "final_state": 0.0}}], "near_atoms_angstrom": {"W260": [0.0, 0.0, 0.0], "O101": [-1.85, -0.2, -0.29], "O149": [0.94, -1.34, 1.01], "O184": [1.02, 1.33, 0.96], "O86": [-0.54, 1.83, -0.76], "O228": [-1.25, 0.06, 2.2], "W66": [1.14, -1.01, -2.23], "W67": [-1.58, -0.44, -2.35], "W77": [0.9, 1.63, -2.34], "O181": [2.71, -1.53, -0.71], "Al96": [0.48, -1.77, 2.75], "Al167": [2.75, 1.64, 0.87], "Al102": [2.89, -1.34, 1.14], "Al93": [-2.36, 1.42, 1.99], "O162": [-0.93, -2.76, 1.85], "O248": [2.65, 2.08, -1.04], "Al219": [-0.13, 3.5, -0.42]}, "PBEsol's initial-state changes of the near atoms' lines, with no hole, eV": {"O101 1s": 0.02, "O149 1s": 0.17, "O184 1s": -0.73, "O86 1s": -0.03, "O228 1s": -1.59, "W66 4f": -0.12, "W67 4f": -0.19, "W77 4f": 0.32, "O181 1s": 0.09, "Al96 2p": -0.23, "Al167 2p": -0.49, "Al102 2p": -0.04, "Al93 2p": -0.63, "O162 1s": -0.32, "O248 1s": 0.65, "Al219 2p": -0.18}}], "agreement_of_the_functionals_on_the_changes": {"margin": 0.1, "all methods": {"on_each_atom's_sign": {"agree": 2, "disagree": 0}, "on_each_pair's_order": {"agree": 1, "disagree": 0}}, "LAK against r²SCAN": {"on_each_atom's_sign": {"agree": 2, "disagree": 0}, "on_each_pair's_order": {"agree": 1, "disagree": 0}, "mean_difference": -0.025, "mean_absolute_difference_as_percent_of_the_mean_size": 2.2, "mean_absolute_difference_in_changes_between_atoms_as_percent_of_their_mean_size": 1.5}, "PBEsol against r²SCAN": {"on_each_atom's_sign": {"agree": 2, "disagree": 0}, "on_each_pair's_order": {"agree": 1, "disagree": 0}, "mean_difference": 0.095, "mean_absolute_difference_as_percent_of_the_mean_size": 8.2, "mean_absolute_difference_in_changes_between_atoms_as_percent_of_their_mean_size": 7.4}}, "median minutes for one hole on 32 CPUs, with each functional starting from the last one's orbitals": {"PBEsol": 10.6, "r²SCAN": 8.3, "LAK": 7.2}, "run_times": ["single points of the ground state in VASP, in PBEsol, then r²SCAN, then LAK, 2 runs (259 atoms): 1,875 to 1,921 s each on 32 vCPUs (AMD EPYC).", "single points with a core hole in VASP, in PBEsol, then r²SCAN, then LAK, 9 runs (259 atoms): 1,128 to 3,859 s each on 32 vCPUs (AMD EPYC, Intel Xeon)."]}